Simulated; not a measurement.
{"formula": "Cu3VO4", "space_group": "I-42m", "property": "Seebeck coefficient against doping and temperature", "of": {"carriers": "electrons"}, "method": {"name": "Boltzmann equation at a constant relaxation time, on r²SCAN's bands with spin–orbit coupling", "program": "The DFT code and BoltzTraP2 26.3.1", "known_error": "In our tests on 18 doped crystals with gaps under 1 eV in r²SCAN, it missed 76 measured coefficients by 24 μV/K in the median, and nine in ten by under 100."}, "notes": ["BoltzTraP2 interpolated the bands from 103 k-points that symmetry leaves distinct, and misses further points near the edges by about 1 meV.", "The undoped values hang on the gap, and the coefficient above all on the assumption that electrons and holes have the same relaxation time. At 300 K they hold only for a perfect crystal, since a real one's defects can outnumber so few carriers.", "Each mass is that of one parabolic band with as many electrons and the same conductivity or Seebeck coefficient. Those are of the electrons alone, and count the undoped crystal's own among them.", "The values without an axis are for grains of all orientations side by side.", "While one sign of carrier conducts, the coefficient depends on how the relaxation time changes with energy, and not on its length. The second set of values has scattering in proportion to the density of states, which in doped crystals missed measurements by more, nearly always falling short, and sometimes had the wrong sign.", "Doping only moves the Fermi level in the static crystal's bands, which is crude at 10²¹ per cm³. Phonon drag and polarons are left out, and whether the crystal can be so doped or so heated isn't calculated.", "The remaining notes are on the crystal's structure and ground state.", "A real form can lie above another if it is made at high pressure or temperature. DFT can also misrank two forms, as r²SCAN puts rutile above anatase, and hcp Co above bcc.", "r²SCAN binds monovalent Cu in oxides too weakly against divalent Cu and the metal, by about 0.1 eV for each Cu atom in our test against measurement. So it makes Cu₂O unstable against CuO and Cu, though the real one is stable.", "r²SCAN puts Cu's and Ag's filled d levels too high, so such a compound's gap is typically 0.8 to 1.5 eV too narrow, and can close."], "caution": "Some of these results are doubtful; see the notes after them.", "values": {"net_doping_per_cm3": [1e+18, 1e+19, 1e+20, 1e+21], "seebeck_coefficient_microvolt_per_K": {"300 K": [-427, -234, -81, -28], "600 K": [-283, -295, -142, -54], "900 K": [-211, -218, -184, -83]}, "seebeck_coefficient_with_scattering_by_density_of_states_microvolt_per_K": {"300 K": [-377, -189, -52, 59], "600 K": [-339, -262, -99, 46], "900 K": [-229, -217, -131, 22]}, "seebeck_coefficient_by_axis_microvolt_per_K": {"a": {"300 K": [-428, -235, -82, -28], "600 K": [-290, -298, -145, -57], "900 K": [-219, -225, -188, -88]}, "c": {"300 K": [-425, -233, -79, -25], "600 K": [-269, -289, -137, -45], "900 K": [-197, -205, -174, -69]}}, "conductivity_over_relaxation_time_1e18_per_ohm_m_s": {"300 K": [0.046, 0.46, 4.4, 28], "600 K": [0.21, 0.5, 4.3, 26], "900 K": [1.3, 1.5, 4.1, 23]}, "conductivity_over_relaxation_time_by_axis_1e18_per_ohm_m_s": {"a": {"300 K": [0.045, 0.45, 4.4, 31], "600 K": [0.21, 0.5, 4.3, 29], "900 K": [1.3, 1.5, 4.2, 25]}, "c": {"300 K": [0.048, 0.47, 4.4, 23], "600 K": [0.22, 0.51, 4.2, 22], "900 K": [1.3, 1.4, 3.9, 19]}}, "undoped_seebeck_coefficient_microvolt_per_K": {"300 K": -417, "600 K": -264, "900 K": -210}, "undoped_seebeck_coefficient_with_scattering_by_density_of_states_microvolt_per_K": {"300 K": -700, "600 K": -349, "900 K": -230}, "undoped_seebeck_coefficient_by_axis_microvolt_per_K": {"a": {"300 K": -432, "600 K": -272, "900 K": -218}, "c": {"300 K": -389, "600 K": -247, "900 K": -196}}, "undoped_conductivity_over_relaxation_time_1e18_per_ohm_m_s": {"300 K": 0.0011, "600 K": 0.19, "900 K": 1.3}, "undoped_conductivity_over_relaxation_time_by_axis_1e18_per_ohm_m_s": {"a": {"300 K": 0.0011, "600 K": 0.19, "900 K": 1.3}, "c": {"300 K": 0.0012, "600 K": 0.2, "900 K": 1.3}}, "undoped_carriers_of_each_sign_per_cm3": {"300 K": 2e+16, "600 K": 3.8e+18, "900 K": 2.9e+19}, "fermi_level_above_the_conduction_band_bottom_eV": {"300 K": [-0.06, 0.0, 0.12, 0.47], "600 K": [-0.1, -0.05, 0.1, 0.44], "900 K": [-0.05, -0.04, 0.07, 0.39]}, "conductivity_mass_in_electron_masses": {"300 K": [0.61, 0.61, 0.64, 1.0], "600 K": [0.64, 0.64, 0.66, 1.1], "900 K": [0.7, 0.7, 0.73, 1.2]}, "seebeck_mass_in_electron_masses": {"300 K": [0.6, 0.6, 0.61, 0.92], "600 K": [0.6, 0.6, 0.61, 0.91], "900 K": [0.63, 0.63, 0.65, 0.97]}, "highest_power_factor_over_relaxation_time_1e10_W_per_m_K2_s": {"300 K": 3.2, "600 K": 8.6, "900 K": 16}, "doping_at_that_power_factor_per_cm3": {"300 K": 4e+19, "600 K": 1e+20, "900 K": 1e+21}, "seebeck_coefficient_at_that_power_factor_microvolt_per_K": {"300 K": -133, "600 K": -137, "900 K": -83}, "with_a_coefficient_of_at_least_100_microvolt_per_K": {"highest_power_factor_over_relaxation_time_1e10_W_per_m_K2_s": {"900 K": 15}, "doping_at_that_power_factor_per_cm3": {"900 K": 3e+20}, "seebeck_coefficient_at_that_power_factor_microvolt_per_K": {"900 K": -124}}, "gap_of_these_bands_eV": 0.42}, "structure": {"cell": {"a": 4.535, "c": 8.928}, "sites": [["Cu", "2a", 0, 0, 0], ["Cu", "4d", 0, 0.5, 0.25], ["V", "2b", 0, 0, 0.5], ["O", "8i", 0.2242, 0.2242, 0.3866]], "relaxed_in": "r²SCAN", "starting_structure": "a calculated one from the Materials Project"}, "ground_state": {"method": "r²SCAN", "program": "dft", "energy_above_hull_meV_per_atom": 53, "magnetic_order": "none"}, "notes_on_the_results": {"notes": ["The undoped crystal's own electrons and holes change the coefficient by 10 μV/K or more up to 10¹⁹ per cm³ at 600 K and up to 10¹⁹ at 900 K, and the second set's often at heavier doping and lower temperature too. Those values hang on the gap, and on giving electrons and holes the same relaxation time. r²SCAN usually makes a gap too narrow. HSE06 gives these bands a gap of 1.79 eV.", "The bands have a gap of 0.42 eV, against a gap of 0.43 eV without spin–orbit coupling.", "Within 0.3 eV of their bottom, the conduction bands have minima at Γ (one valley).", "The highest power factor is sought among the dopings of 10¹⁷ to 10²¹ per cm³ that give the coefficient the carriers' own sign, and leave the Fermi level within 0.5 eV of the gap. At 900 K it is still rising at one of those limits. At 900 K its coefficient is under 100 μV/K in size, so the carriers' own conduction of heat would leave a poor thermoelectric.", "The remaining notes are on the crystal's structure and ground state.", "Another structure of this formula, one built by analogy with a form of Ag₃VO₄, in space group C2/c, lies 24 meV per atom below the crystal."]}, "run_times": {"this_property": ["r²SCAN+SOC single point with band energies, 2 runs (8 atoms, 200 k-points): 10 s (bands at 50 k-points) and 12 s (bands at 77 k-points) on 16 vCPUs (AMD EPYC).", "r²SCAN+SOC single point with band energies (8 atoms, 200 k-points, bands at 12 k-points): 18 s on 4 vCPUs (AMD EPYC).", "BoltzTraP2, band interpolation and Boltzmann transport (8 atoms, 22 bands, 103 irreducible k-points): 16 s on 4 vCPUs (AMD EPYC).", "BoltzTraP2, band interpolation and search for valleys (8 atoms, 22 bands, 103 irreducible k-points): 4 s on 4 vCPUs (AMD EPYC).", "Together these used 8.4 vCPU-minutes."]}}